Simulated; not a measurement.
{"reaction": "[WO₂(OH)₂(H₂O)₂] + C₂H₄O₃ ⇌ [WO(C₂H₂O₃)(OH)₂(H₂O)] + 2 H₂O", "what": "Exchange of hydroxide, oxide or water for C₂H₄O₃, to give W(VI) with 1 × glycolate, at a net charge of 0", "ligand": {"name": "glycolate", "as_a_neutral_molecule": "C₂H₄O₃", "SMILES_without_its_movable_protons,_and_with_its_donors_numbered": "[O-:1]CC([O-:2])=[O:3]"}, "about": "An equilibrium in water at 25 °C and infinite dilution, of the sort that decides what wet etches, cleans and polishes dissolve and keep in solution. A complex here has one central atom, and is given in its lowest form found, with whatever number of bound waters that has. Ions and ligands are crossed to fill series, so many of these species would really precipitate, polymerise or react further, or form too slowly to be seen, and none of that is considered.", "series": ["Exchange of hydroxide, oxide or water for C₂H₄O₃, to give M(VI) with 1 × glycolate, at a net charge of 0", "Exchange of hydroxide, oxide or water for L, with a charge of 0, to give W(VI) with 1 × L, at a net charge of 0", "Exchange of hydroxide, oxide or water for C₂H₄O₃, to give W(VI) with n × glycolate, at a net charge of 0", "Exchange of hydroxide, oxide or water for C₂H₄O₃, to give W(VI) with 1 × glycolate, at a net charge of q"], "method": {"solvent": "There are two models of the water, both inside a continuum. The fuller one gives each solute 12 explicit outer waters, beyond any that are bound to its centre. The other has no outer waters. The continuum has no hydrogen bonds, and hydrates small or highly charged ions too weakly, so without outer waters a reaction that neutralises charge is often too favourable by many powers of ten.", "structures": "The learned potential OrbMol-v2, with a cheap continuum and corrections from DFT, searched the number of bound waters, the donors, the protons' places, the shape and the conformation. The lowest forms were then relaxed in B3LYP-D4 by PySCF, in C-PCM water with SMD's radii, with def2-SVP on H to F, def2-TZVP on heavier atoms (less the main groups' f functions), and diffuse functions on N, chalcogens and halogens. They were ranked by their free energy in ωB97M-V, the main method, less 8 kJ/mol for each bound water, which is our estimate of its gain from outer waters. The lowest was given outer waters, as were any close second and any likely form with one or two more bound waters, which may last only among outer ones. The lowest of those was then taken, by that method and the potential's vibrations, or by DFT's own where those were in doubt. It's used in every method. The model with no outer waters uses the form from which that cluster was begun, which needn't be its own lowest. Except under its clusters, a species is described below as it is with no outer waters.", "outer_waters": "The learned potential searched about 250 arrangements of the outer waters on that form, and B3LYP-D4 relaxed the whole of the likeliest cluster in which the solute keeps its protons and ligands. Its vibrations are from one-sided differences of DFT's forces, less the potential's estimate of their anharmonic error. A solute X has the chemical potential of X(H₂O)₁₂, less that of (H₂O)₁₂ at a twelfth of the liquid's concentration. One minimum so stands for the liquid's many arrangements. Bound waters may come off as it relaxes, which leaves more than 12 outer ones, and those further ones are subtracted at water's own chemical potential. The solute's conformation isn't searched again among the waters, so it may keep an inner hydrogen bond that they would really open. A free ligand, or an ion with only water's ligands, usually has the mean of two or three independent searches. Any CCSD(T) value with outer waters is ωB97M-V's, plus what CCSD(T) changes in the reaction without them, in which each proton is for this counted as H₃O⁺ less H₂O. There is none if a species has another form among the waters.", "free_energies": "All methods share the terms for nuclear motion: a rigid rotor with B3LYP-D4's unscaled harmonic vibrations, from differences of its forces, with Grimme's free-rotor entropy for modes under about 100 cm⁻¹. Small imaginary wavenumbers, which waters' nearly free turns often give, count as real. The terms include the spin's multiplicity and the symmetry number, which for a complex and its clusters is that of its donors on the nearest ideal polyhedron, halved if it's chiral and its ligand isn't. A linear complex has the whole molecule's, if that is larger. Other forms, conformers and orbital degeneracy aren't counted. Solutes are at 1 mol/L, and water is the pure liquid.", "stand_ins": "So it searched again, with a closed-shell element standing in for the centre, for the outer waters of [WO₂(OH)₂(H₂O)₂], and for the outer waters of [WO(C₂H₂O₃)(OH)₂(H₂O)]. DFT relaxed both results with the real element, and the second was taken if it was clearly lower or a new form.", "energies": "Final energies are single points by PySCF, in the def2-TZVPD basis with density fitting, in SMD's continuum of water at 25 °C, with SMD18's radii for Br and I and at least 2 Å for each metal. Elements past Kr have def2's scalar-relativistic core potentials, and there is no other relativity, no spin–orbit coupling and no counterpoise correction. The second continuum is C-PCM, with 1.2 times the van der Waals radii (1.32 Å for H, and at least 2.4 Å for metals) and no surface tensions. The values in a vacuum are on the same structures. There most ions with two or more negative charges don't bind their last electrons, which only the basis holds in. CCSD(T) is a composite estimate of its basis limit in a vacuum, with ωB97M-V's solvation energy added: Hartree–Fock in quadruple zeta, MP2's correlation extrapolated from triple and quadruple zeta (both by PySCF), and Psi4's DLPNO-CCSD(T) less its local MP2 in triple zeta, with its normal cut-offs, but for a tight one on pairs and looser ones on triples. The bases are jun-cc-pV(n+d)Z for H, B to F and Al to Cl, cc-pwCVnZ for the d block, and aug-cc-pwCVnZ less its highest diffuse shell for the heavier p block, with core potentials from Cu on. The d block's outer cores and the heavier p block's d shells are correlated, and other cores are frozen. On 14 small reactions of ours, the local approximation was 0.014 eV (0.6% of their mean size) from canonical CCSD(T) on average, and at most 0.04 eV (3%), and bound every complex a little too weakly. The local approximation can err more for a metal's oxo ions than for other species. On seven such reactions it was within 0.04 eV of canonical CCSD(T) for four, and off by 1.0, 2.2 and 2.3 powers of ten for the rest, the last being for HMnO₄'s pKa with no outer waters, which it puts at −2.0 against the canonical −4.3 (about 50% off).", "water": "With outer waters, a water molecule's chemical potential is the step from (H₂O)₁₂ to (H₂O)₁₃, by the means of about 16 searches of each. Without them, it's that of one molecule in the continuum, at 55.34 mol/L.", "properties": "Charges, spins and Wiberg's bond orders are of ωB97M-V's orbitals in SMD, in intrinsic atomic orbitals that are built on the free atoms' Hartree–Fock orbitals. The frontier levels are that calculation's too, where the lowest empty one is often a diffuse state, and the dipole is about the centre of mass.", "tests": "Of 464 species that were searched again with twice the starts, 13 came out over 14 kJ/mol lower with outer waters, which is 2.5 powers of ten in a constant, and 13 as much higher. The largest fall was 25 kJ/mol. Of 925 searches of outer waters on ions that had several, 1 ended over 25 kJ/mol above their middle one, or the lower of two. Such a stray is left out, but wouldn't be noticed in a complex with a ligand, which nearly always has only one. In 189 reactions with no outer waters, ωB97M-V/def2-QZVPPD was 2.9 kJ/mol from the main method on average (4.2% of their free energies' mean size). In 189 reactions with no outer waters, ωB97M-V by Psi4 was 0.9 kJ/mol from the main method on average (1.3% of their free energies' mean size).", "runs": "The runs below include those on rival forms, whose warnings needn't apply to the forms that are used."}, "results": [{"model": "with 12 outer waters", "equation": "[WO₂(OH)₂(H₂O)₂] + C₂H₄O₃ ⇌ [WO(C₂H₂O₃)(OH)₂(H₂O)] + 2 H₂O", "known_error": "We found too few measured constants of this sort to check it. As a rough guide, this is the check of our binding constants. Against 553 binding constants that were measured, or follow from measured constants, ωB97M-V's values with 12 outer waters were 2.5 powers of ten off on average (50% of their mean size), with a mean error of +1.8.", "scatter": "Independent searches of one solute's outer waters scatter by about 6 kJ/mol, which here is a standard deviation of about 1.3 in the value.", "log₁₀ K of exchange": {"ωB97M-V": 5.9, "PBE0-D3(BJ)": 7.8, "r²SCAN-D4": 7.2}}, {"model": "with no outer waters", "equation": "[WO₂(OH)₂(H₂O)₂] + C₂H₄O₃ ⇌ [WO(C₂H₂O₃)(OH)₂(H₂O)] + 2 H₂O", "known_error": "We found too few measured constants of this sort to check it. As a rough guide, this is the check of our binding constants. Against 553 binding constants that were measured, or follow from measured constants, ωB97M-V's values with no outer waters were 9.3 powers of ten off on average (185% of their mean size), with a mean error of +9.3.", "log₁₀ K of exchange": {"ωB97M-V": 4.5, "PBE0-D3(BJ)": 5.1, "r²SCAN-D4": 5.4, "LC-ωPBE-D3(BJ)": 5.4}, "in_another_continuum": {"ωB97M-V in C-PCM": 5.2}}], "free_energy's_parts_kJ_per_mol": {"ωB97M-V energy in a vacuum": -51.9, "ωB97M-V SMD solvation": 38.7, "B3LYP-D4 nuclear motion, with spin and symmetry": -12.4, "total with no outer waters": -25.6, "ωB97M-V change to the model with outer waters": -8.2, "total with 12 outer waters": -33.8}, "species": [{"species": "[WO₂(OH)₂(H₂O)₂]", "spin": "singlet", "coordination_number": 6, "shape": "distorted octahedral", "opposite_each_other": ["H₂O and O", "H₂O and O"], "bonds_to_the_centre": [{"donor": "O", "B3LYP-D4_lengths_Å": [1.736, 1.736], "ωB97M-V_bond_orders": [1.66, 1.66]}, {"donor": "OH", "B3LYP-D4_lengths_Å": [1.942, 1.942], "ωB97M-V_bond_orders": [0.75, 0.75]}, {"donor": "H₂O", "B3LYP-D4_lengths_Å": [2.368, 2.371], "ωB97M-V_bond_orders": [0.2, 0.2]}], "ωB97M-V_charges_e": {"W": 2.06, "O, on average": -0.73, "OH, on average": -0.44, "H₂O, on average": 0.14}, "most_positive_proton": {"on": "O", "ωB97M-V_charge_e": 0.435, "B3LYP-D4_bond_length_Å": 0.972}, "ωB97M-V_levels_eV": {"highest filled": -10.735, "lowest empty": 0.649}, "ωB97M-V_dipole_D": 15.81, "ωB97M-V_SMD_solvation_energy_kJ_per_mol": -199.1, "CCSD_T1_diagnostic": 0.0209, "B3LYP-D4_zero_point_energy_kJ_per_mol": 213.3, "symmetry_number": 2, "searched": {"relaxations by the learned potential": 264, "constitutions ranked by DFT": 16, "forms that DFT began to relax": 6}, "other_forms": [{"form": "[WO₂(OH)₂(H₂O)]", "spin": "singlet", "shape": "trigonal bipyramidal", "donors": {"O": 2, "OH": 2, "H₂O": 1}, "free_energy_above_it_with_no_outer_waters_kJ_per_mol": {"ωB97M-V": 1.0, "PBE0-D3(BJ)": -3.0, "r²SCAN-D4": 3.3, "LC-ωPBE-D3(BJ)": -0.4}}, {"form": "[WO₂(OH)₂]", "spin": "singlet", "shape": "tetrahedral", "donors": {"O": 2, "OH": 2}, "free_energy_above_it_with_no_outer_waters_kJ_per_mol": {"ωB97M-V": 2.8, "PBE0-D3(BJ)": -4.5, "r²SCAN-D4": 8.2, "LC-ωPBE-D3(BJ)": -1.0}}], "its_clusters_with_outer_waters": [{"hydrogen_bonds_given_to_the_outer_waters": 6, "hydrogen_bonds_taken_from_them": 5, "ωB97M-V_charge_on_them_e": 0.2, "B3LYP-D4_bonds_to_the_centre_Å": {"O": [1.749, 1.761], "OH": [1.928, 1.93], "H₂O": [2.247, 2.318]}, "ωB97M-V_chemical_potential_less_that_with_no_outer_waters_kJ_per_mol": -12.8}, {"hydrogen_bonds_given_to_the_outer_waters": 4, "hydrogen_bonds_taken_from_them": 5, "ωB97M-V_charge_on_them_e": 0.04, "B3LYP-D4_bonds_to_the_centre_Å": {"O": [1.741, 1.744], "OH": [1.932, 1.949], "H₂O": [2.291, 2.396]}, "ωB97M-V_chemical_potential_less_that_with_no_outer_waters_kJ_per_mol": 10.9}, {"hydrogen_bonds_given_to_the_outer_waters": 6, "hydrogen_bonds_taken_from_them": 6, "ωB97M-V_charge_on_them_e": 0.17, "B3LYP-D4_bonds_to_the_centre_Å": {"O": [1.741, 1.758], "OH": [1.93, 1.941], "H₂O": [2.297, 2.316]}, "ωB97M-V_chemical_potential_less_that_with_no_outer_waters_kJ_per_mol": -12.2}]}, {"species": "C₂H₄O₃", "spin": "singlet", "the_ligands'_movable_protons_are_on": {"alcohol O": 1, "carboxyl O": 1}, "most_positive_proton": {"on": "O", "ωB97M-V_charge_e": 0.424, "B3LYP-D4_bond_length_Å": 0.982}, "ωB97M-V_most_negative_donor's_charge_e": -0.62, "ωB97M-V_levels_eV": {"highest filled": -10.455, "lowest empty": 0.948}, "ωB97M-V_dipole_D": 5.84, "ωB97M-V_SMD_solvation_energy_kJ_per_mol": -55.4, "CCSD_T1_diagnostic": 0.0144, "B3LYP-D4_zero_point_energy_kJ_per_mol": 174.5, "symmetry_number": 1, "searched": {"relaxations by the learned potential": 132, "constitutions ranked by DFT": 1, "forms that DFT began to relax": 4}, "its_clusters_with_outer_waters": [{"hydrogen_bonds_given_to_the_outer_waters": 2, "hydrogen_bonds_taken_from_them": 3, "ωB97M-V_charge_on_them_e": 0.04, "ωB97M-V_chemical_potential_less_that_with_no_outer_waters_kJ_per_mol": 9.9}, {"hydrogen_bonds_given_to_the_outer_waters": 2, "hydrogen_bonds_taken_from_them": 3, "ωB97M-V_charge_on_them_e": 0.03, "ωB97M-V_chemical_potential_less_that_with_no_outer_waters_kJ_per_mol": 11.9}, {"hydrogen_bonds_given_to_the_outer_waters": 2, "hydrogen_bonds_taken_from_them": 4, "ωB97M-V_charge_on_them_e": 0.0, "ωB97M-V_chemical_potential_less_that_with_no_outer_waters_kJ_per_mol": 14.1}]}, {"species": "[WO(C₂H₂O₃)(OH)₂(H₂O)]", "spin": "singlet", "coordination_number": 6, "shape": "distorted octahedral", "opposite_each_other": ["H₂O and O", "OH and alcohol O of C₂H₂O₃", "OH and carboxyl O of C₂H₂O₃"], "bonds_to_the_centre": [{"donor": "alcohol O of C₂H₂O₃", "B3LYP-D4_lengths_Å": [1.919], "ωB97M-V_bond_orders": [0.82]}, {"donor": "carboxyl O of C₂H₂O₃", "B3LYP-D4_lengths_Å": [2.063], "ωB97M-V_bond_orders": [0.51]}, {"donor": "O", "B3LYP-D4_lengths_Å": [1.714], "ωB97M-V_bond_orders": [1.8]}, {"donor": "OH", "B3LYP-D4_lengths_Å": [1.895, 1.897], "ωB97M-V_bond_orders": [0.91, 0.89]}, {"donor": "H₂O", "B3LYP-D4_lengths_Å": [2.384], "ωB97M-V_bond_orders": [0.19]}], "ωB97M-V_charges_e": {"W": 2.12, "C₂H₂O₃": -0.98, "OH, on average": -0.33, "O": -0.61, "H₂O": 0.14}, "most_positive_proton": {"on": "O", "ωB97M-V_charge_e": 0.437, "B3LYP-D4_bond_length_Å": 0.971}, "ωB97M-V_levels_eV": {"highest filled": -10.398, "lowest empty": -0.041}, "ωB97M-V_dipole_D": 12.67, "ωB97M-V_SMD_solvation_energy_kJ_per_mol": -154.3, "CCSD_T1_diagnostic": 0.0206, "B3LYP-D4_zero_point_energy_kJ_per_mol": 261.8, "symmetry_number": 0.5, "searched": {"relaxations by the learned potential": 176, "constitutions ranked by DFT": 32, "forms that DFT began to relax": 9}, "other_forms": [{"form": "[WO₂(C₂H₃O₃)(OH)(H₂O)]", "spin": "singlet", "shape": "octahedral", "donors": {"alcohol OH of C₂H₃O₃": 1, "carboxyl O of C₂H₃O₃": 1, "O": 2, "OH": 1, "H₂O": 1}, "the_ligands'_movable_protons_are_on": {"alcohol O, bound to the centre": 1}, "free_energy_above_it_with_no_outer_waters_kJ_per_mol": {"ωB97M-V": 10.5, "PBE0-D3(BJ)": 14.4, "r²SCAN-D4": 18.5, "LC-ωPBE-D3(BJ)": 12.0}}, {"form": "[WO₂(C₂H₃O₃)(OH)]", "spin": "singlet", "shape": "trigonal bipyramidal", "donors": {"alcohol O of C₂H₃O₃": 1, "carboxyl O of C₂H₃O₃": 1, "O": 2, "OH": 1}, "the_ligands'_movable_protons_are_on": {"carboxyl O": 1}, "free_energy_above_it_with_no_outer_waters_kJ_per_mol": {"ωB97M-V": 16.1, "PBE0-D3(BJ)": 14.6, "r²SCAN-D4": 24.1, "LC-ωPBE-D3(BJ)": 16.7}}], "B3LYP-D4_harmonic_wavenumbers_cm⁻¹": "79 106 122 156 166 182 194 214 241 272 279 290 304 356 382 398 405 565 570 580 586 607 646 714 733 776 932 976 1013 1112 1226 1285 1333 1419 1579 1722 3049 3107 3742 3763 3774 3820", "B3LYP-D4_atoms_Å": "W 0.000 0.000 0.000; O 0.633 0.604 -1.708; C 1.228 1.859 -1.927; C 1.377 2.544 -0.575; O 0.867 1.828 0.400; O 1.905 3.634 -0.419; H 2.220 1.742 -2.394; H 0.601 2.487 -2.583; O -1.160 -1.298 -0.748; O 1.254 -1.061 0.488; O -1.783 1.461 -0.610; O -0.814 0.278 1.691; H -1.975 -1.042 -1.212; H -1.949 1.542 -1.564; H -2.647 1.278 -0.204; H -1.241 1.113 1.945", "forms_compared_with_outer_waters": {"about": "Each is from its own search, and as DFT left it. Their free energies are by ωB97M-V and the learned potential's vibrations, and are unsure by about 10 kJ/mol. ", "forms": [{"form": "[WO(C₂H₂O₃)(OH)₂(H₂O)]", "spin": "singlet", "shape": "octahedral", "donors": {"alcohol O of C₂H₂O₃": 1, "carboxyl O of C₂H₂O₃": 1, "OH": 2, "O": 1, "H₂O": 1}, "free_energy_kJ_per_mol": 0}, {"form": "[WO₂(C₂H₃O₃)(OH)(H₂O)]", "spin": "singlet", "shape": "octahedral", "donors": {"alcohol OH of C₂H₃O₃": 1, "carboxyl O of C₂H₃O₃": 1, "O": 2, "OH": 1, "H₂O": 1}, "the_ligands'_movable_protons_are_on": {"alcohol O, bound to the centre": 1}, "free_energy_kJ_per_mol": 4}]}, "its_clusters_with_outer_waters": [{"hydrogen_bonds_given_to_the_outer_waters": 4, "hydrogen_bonds_taken_from_them": 6, "ωB97M-V_charge_on_them_e": 0.16, "B3LYP-D4_bonds_to_the_centre_Å": {"alcohol O of C₂H₂O₃": [1.946], "carboxyl O of C₂H₂O₃": [2.083], "O": [1.739], "OH": [1.861, 1.867], "H₂O": [2.291]}, "ωB97M-V_chemical_potential_less_that_with_no_outer_waters_kJ_per_mol": -19.0}], "the_first_cluster's_B3LYP-D4_atoms_Å": "W 0.000 0.000 0.000; O 0.681 0.707 -1.681; C 1.084 2.045 -1.836; C 1.130 2.682 -0.457; O 0.809 1.855 0.493; O 1.424 3.860 -0.262; H 2.083 2.099 -2.300; H 0.373 2.604 -2.469; O -1.092 -1.296 -0.770; O 1.348 -1.017 0.419; O -1.687 1.415 -0.631; O -0.776 0.191 1.688; H -2.087 -1.275 -1.020; H -2.103 1.204 -1.514; H -2.441 1.589 -0.011; H -1.097 1.072 2.115; O -4.534 -0.736 1.145; H -5.399 -1.027 1.470; H -3.851 -1.218 1.691; O -3.586 -1.478 -1.307; H -3.650 -2.465 -1.316; H -4.034 -1.199 -0.470; O -2.850 0.691 -2.949; H -2.062 0.346 -3.433; H -3.261 -0.105 -2.555; O -3.540 -4.218 -1.029; H -3.314 -4.735 -1.817; H -2.741 -4.256 -0.460; O -0.077 4.510 2.068; H -0.564 5.325 1.872; H 0.485 4.353 1.277; O -2.502 -1.906 2.463; H -1.862 -1.181 2.303; H -2.164 -2.634 1.893; O 3.891 -0.033 -0.524; H 3.034 -0.379 -0.207; H 3.659 0.789 -0.980; O -1.664 2.348 2.718; H -2.495 2.381 2.194; H -1.127 3.131 2.440; O -3.783 1.865 1.026; H -4.166 0.954 1.117; H -4.488 2.424 0.670; O -0.466 -0.198 -4.044; H 0.018 0.020 -3.217; H -0.427 -1.164 -4.109; O -1.348 -3.692 0.629; H -0.459 -3.890 1.003; H -1.180 -2.897 0.079; O 1.255 -3.610 1.602; H 1.935 -4.166 1.193; H 1.387 -2.722 1.207"}], "run_times": ["a search by a learned potential (OrbMol-v2, with a cheap continuum), with single points by B3LYP-D4 in C-PCM water in PySCF, 3 runs (3 to 13 atoms): 18 to 95 s each on 8 vCPUs (AMD EPYC, Intel Xeon).", "relaxation of the likeliest forms by B3LYP-D4 in C-PCM water, in PySCF, 2 runs (13 to 19 atoms): 242 to 530 s each on 8 vCPUs (AMD EPYC).", "a search by a learned potential (OrbMol-v2, with a cheap continuum), with single points and forces by B3LYP-D4 in C-PCM water in PySCF, 2 runs (16 to 22 atoms): 152 to 695 s each on 8 vCPUs (AMD EPYC).", "relaxation of the likeliest forms by B3LYP-D4 in C-PCM water, in PySCF, 2 runs (3 to 9 atoms): 17 to 101 s each on 4 vCPUs (AMD EPYC).", "vibrations by B3LYP-D4 in C-PCM water, in PySCF, 4 runs (3 to 10 atoms): 5 to 236 s each on 4 vCPUs (AMD EPYC).", "def2-TZVPD single points in PySCF, in four functionals in SMD water, and in ωB97M-V also in C-PCM and a vacuum, 13 runs (3 to 19 atoms): 11 to 625 s each on 4 vCPUs (AMD EPYC).", "vibrations by B3LYP-D4 in C-PCM water, in PySCF, 4 runs (13 to 16 atoms): 150 to 390 s each on 16 vCPUs (AMD EPYC, Intel Xeon).", "a search for forms with more bound waters by a learned potential (OrbMol-v2, with a cheap continuum), with single points by B3LYP-D4 in C-PCM water in PySCF, 2 runs (16 to 19 atoms): 46 to 65 s each on 8 vCPUs (AMD EPYC).", "a search of outer waters by a learned potential (OrbMol-v2, with a cheap continuum), 8 runs (45 to 52 atoms): 697 to 1,258 s each on 32 vCPUs (AMD EPYC).", "relaxation with outer waters by B3LYP-D4 in C-PCM water, in PySCF, 13 runs (45 to 52 atoms): 409 to 1,418 s each on 16 vCPUs (AMD EPYC, Intel Xeon).", "a search of outer waters by a learned potential (OrbMol-v2, with a cheap continuum), with a closed-shell stand-in for the centre, 5 runs (49 to 52 atoms): 1,351 to 1,576 s each on 32 vCPUs (AMD EPYC).", "vibrations with outer waters by B3LYP-D4 in C-PCM water, in PySCF, 11 runs (45 to 52 atoms): 1,237 to 2,309 s each on 32 vCPUs (AMD EPYC).", "def2-TZVPD single points in PySCF, in three functionals in SMD water, 6 runs (45 to 49 atoms): 509 to 1,209 s each on 16 vCPUs (AMD EPYC, Intel Xeon).", "def2-TZVPD single points in PySCF, in three functionals in SMD water, 2 runs (52 atoms): 652 to 680 s each on 32 vCPUs (AMD EPYC)."]}